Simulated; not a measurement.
{"compound": "Fe(C11H23ClGeN2)(CO)4", "formula": "C15H23ClFeGeN2O4", "g_per_mol": 459.3, "ligands_with_charges_guessed_from_their_bond_lengths": {"C11H23ClGeN2": "CC(C)[N]1C(C(C)(C)C)=[N+](C(C)C)[Ge-]1[Cl], bound by 1 Ge", "CO": "[C-]#[O+], bound by 1 C"}, "crystal": "The start is a measured structure (at 193 K, El Ezzi et al., 2015, doi:10.1021/om500903g; COD 4085234). As it's used here, it's in Pbca and is made of molecules, with 8 C15H23ClFeGeN2O4 in a primitive cell.", "method": "Plane-wave PAW DFT in VASP 6.6.1, at 520 eV, without spin–orbit coupling. rev-vdW-DF2 relaxed the crystal, with its cell and in its starting symmetry unless a mode at Γ proved clearly unstable, and the free molecule. r²SCAN-D4, r²SCAN+rVV10 and, in all but the dearest crystals, PBE0-D4 are single points on those structures. The compound is taken to stay this crystal and to evaporate whole: melting, other crystal forms, the loss of a ligand and decomposition weren't calculated, so a value doesn't show that it can be sublimed. Each molecule is in a cube that keeps it over 9 Å from its images, with a dipole correction. The crystal's k-mesh is 2×2×1 for its energies, in a primitive cell of 11.3×13.4×26.2 Å, and repeats over at least 10.5 Å for its relaxation. This crystal has no PBE0-D4, as it would probably have taken over 10 hours on the one machine of 32 CPUs that a run has. No larger or smaller molecule was tried in the vapour. Its vibrations weren't calculated, so it has no vapour pressure, and the crystal's stability is untested.", "known_errors": ["In a check against measurements, rev-vdW-DF2 met our marks for enthalpies and temperatures, but missed our mark for changes between like compounds. They're mostly halides, carbonyls, cyclopentadienyls and β-diketonates, with no amide or alkoxide. Some vibrations, single points and gases' shapes were redone after its first scores.", "On 69 measured crystals the enthalpy's mean error was 13% in rev-vdW-DF2, 13% in r²SCAN-D4, 19% in r²SCAN+rVV10 and 11% in PBE0-D4, with biases of +8%, +3%, +17% and +3%. Part of that is the measurements', as two of one compound differ by 13% on average, in the 39 that have several. In rev-vdW-DF2 the change between 92 like pairs was off by 14 kJ/mol (81% of its mean size), with the right sign in 40 of the 53 changes of 10 kJ/mol or more.", "On 29, the kelvins at which a measured pressure is reached were off by 8%, 12%, 8% and 12%, in that order of methods, and the pressures by a mean 1.0, 1.6, 1.0 and 1.7 powers of ten. For the 16 metal-organics, hypothetical packings included, log10 of the calculated pressure over the measured one averaged +1.2, +1.9, +0.1 and +2.4, and 9 M(acac)3's entropies of sublimation were 12 to 20% too high, which r²SCAN+rVV10's high enthalpies offset.", "Hypothetical packings were off by 24% in 25 enthalpies and 15% in 6 temperatures, in rev-vdW-DF2. The worst temperature, ZrBr4's, was off by -44%.", "A second DFT program, our DFT code, repeated 44 early crystals' static energies on the same structures. It differed by a mean 1.5% in r²SCAN+rVV10, but was always lower in rev-vdW-DF2: by 4 to 7% for compounds with carbon, and by up to 18% for halides.", "In small crystals, 680 eV (six tested) or finer grids (five) moved the static energies by 0.6% at most. Another 3 Å on the least vacuum and the mesh's least repeat (eleven) moved them by up to 0.3%, or 2% in SbI3. A larger cell for the vibrations moved six crystals' entropies by up to 1.6%, and their lowest optical modes by up to 7%, but in 39 whose first cell had forces of over 0.04 eV/Å it moved the entropy by up to 6%, and in 17 of those a low mode by 10 to 58%. ", "For a random 30 early molecules of over 35 atoms, a longer search of the gas's shapes, from another seed, gained at most 0.6 kJ/mol (0.3% of the static energy). "], "spin": {"net_unpaired_electrons": "0", "about": "No other spin of the crystal's own molecule was calculated."}, "sublimation": [{"change": "Fe(C11H23ClGeN2)(CO)4, crystal → Fe(C11H23ClGeN2)(CO)4, gas", "static_energy_kJ_per_mol": {"rev-vdW-DF2": 124.8, "r²SCAN-D4": 115.5, "r²SCAN+rVV10": 131.6, "range": "16.1 kJ/mol, 13% of their mean size"}, "enthalpy_at_298_K_kJ_per_mol_guessed_as_2RT_less": {"rev-vdW-DF2": 119.8, "r²SCAN-D4": 110.5, "r²SCAN+rVV10": 126.7, "range": "16.2 kJ/mol, 14% of their mean size"}}], "parts_of_the_first_static_energy_kJ_per_mol": {"parting_the_rigid_molecules_in_rev-vdW-DF2": 130.4, "their_relaxing_in_the_gas_in_rev-vdW-DF2": -5.7, "the_D4_term_of_r²SCAN-D4": 71.4}, "in_rev-vdW-DF2": {"mean_bonds_Å": {"measured": {"Fe–C": 1.785, "Fe–Ge": 2.283}, "relaxed_crystal": {"Fe–C": 1.773, "Fe–Ge": 2.302}, "gas": {"Fe–C": 1.774, "Fe–Ge": 2.284}}, "crystal": {"density_g_per_cm3": 1.531, "short_contacts_between_molecules_Å": {"Cl···H": 2.76, "O···H": 2.53, "C···C": 3.45, "Fe···O": 4.39}, "space_group": "Pbca", "hall_symbol": "-P 2ac 2ab", "cell_Å_and_degrees": [11.326, 13.428, 26.206, 90.0, 90.0, 90.0], "fractional_sites": "Ge 0.3820 0.1901 0.3781; Fe 0.4422 0.0302 0.3963; Cl 0.1939 0.2206 0.3627; O 0.6744 0.1280 0.4021; O 0.3346 0.9688 0.2989; O 0.2872 0.0216 0.4865; O 0.5526 0.8349 0.4108; N 0.4662 0.2790 0.3316; N 0.4308 0.3139 0.4109; C 0.5822 0.0887 0.4003; C 0.3763 0.9940 0.3376; C 0.3482 0.0260 0.4506; C 0.5068 0.9119 0.4057; C 0.4850 0.3471 0.3685; C 0.5942 0.1810 0.2752; C 0.4042 0.2596 0.2428; C 0.5493 0.3030 0.4895; C 0.3264 0.2956 0.4907; C 0.6821 0.4200 0.3480; C 0.4918 0.5020 0.3164; C 0.5494 0.5146 0.4067; C 0.5092 0.2694 0.2792; C 0.4349 0.3407 0.4652; C 0.5519 0.4444 0.3604; H 0.6684 0.1900 0.3020; H 0.6295 0.1757 0.2362; H 0.5489 0.1107 0.2845; H 0.3542 0.1909 0.2510; H 0.4349 0.2565 0.2029; H 0.3437 0.3233 0.2471; H 0.5534 0.2211 0.4871; H 0.5535 0.3237 0.5301; H 0.6278 0.3334 0.4702; H 0.2451 0.3204 0.4717; H 0.3223 0.3178 0.5310; H 0.3301 0.2136 0.4896; H 0.7248 0.3823 0.3805; H 0.7296 0.4902 0.3408; H 0.6924 0.3726 0.3142; H 0.4931 0.4629 0.2796; H 0.5388 0.5730 0.3113; H 0.3994 0.5191 0.3261; H 0.4584 0.5348 0.4172; H 0.5951 0.5838 0.3958; H 0.5960 0.4841 0.4401; H 0.5583 0.3371 0.2690; H 0.4289 0.4221 0.4689"}, "gas": {"Fe(C11H23ClGeN2)(CO)4": {"search": "The learned potential OrbMol-v2 relaxed 40 shaken starts, with any groups turned, and no other isomer tried. DFT relaxed the shape that it has in the crystal's start, and the potential's lowest. The second ended lower, by 0.5 kJ/mol.", "ligand_atoms_at_bonding_distance": "Fe has 4 C and 1 Ge", "dipole_D": 9.16, "structure_Å": "Ge -0.439 0.166 0.402; Fe -1.361 -1.250 -1.135; Cl -1.627 1.145 1.974; O -2.517 -2.868 1.039; O 1.429 -1.608 -2.005; O -3.000 0.991 -2.114; O -2.347 -3.071 -3.207; N 0.888 1.545 -0.052; N 1.295 -0.121 1.278; C -2.053 -2.215 0.191; C 0.320 -1.471 -1.657; C -2.348 0.110 -1.711; C -1.960 -2.348 -2.383; C 1.849 0.951 0.676; C 0.879 2.082 -2.471; C -0.330 3.518 -0.774; C 0.757 -2.172 2.453; C 1.498 -0.137 3.745; C 3.893 1.486 -0.681; C 3.318 2.828 1.409; C 4.224 0.507 1.558; C 0.886 2.625 -1.037; C 1.652 -0.933 2.444; C 3.302 1.433 0.748; H 0.924 2.916 -3.187; H -0.044 1.515 -2.663; H 1.731 1.413 -2.656; H -1.266 2.954 -0.911; H -0.339 4.360 -1.482; H -0.316 3.915 0.251; H -0.301 -1.893 2.591; H 1.037 -2.829 3.289; H 0.850 -2.740 1.516; H 2.114 0.775 3.741; H 1.802 -0.753 4.606; H 0.449 0.166 3.883; H 3.799 0.507 -1.178; H 4.964 1.729 -0.607; H 3.425 2.242 -1.320; H 4.354 3.199 1.442; H 2.940 2.776 2.441; H 2.710 3.564 0.865; H 3.946 0.447 2.617; H 5.243 0.920 1.511; H 4.260 -0.506 1.131; H 1.791 3.235 -0.888; H 2.692 -1.276 2.341"}}}, "run_times": ["r²SCAN single point on a molecule, to choose its spin, in VASP (47 atoms): 67 s on 16 vCPUs (Intel Xeon).", "rev-vdW-DF2 relaxation of a crystal and its cell in VASP, 2 runs (376 atoms): 5,150 to 11,132 s each on 32 vCPUs (AMD EPYC).", "single points on a crystal, up to r²SCAN+rVV10, in VASP (376 atoms): 3,304 s on 32 vCPUs (Intel Xeon).", "rev-vdW-DF2 single point on a molecule in its crystal's shape, in VASP (47 atoms): 287 s on 16 vCPUs (Intel Xeon).", "a search of a molecule's shapes, with the learned potential OrbMol-v2 (47 atoms): 332 s on 8 vCPUs (AMD EPYC).", "rev-vdW-DF2 relaxation of a molecule in VASP, 2 runs (47 atoms): 1,738 to 3,024 s each on 16 vCPUs (AMD EPYC, Intel Xeon).", "single points on a molecule, up to r²SCAN+rVV10, in VASP (47 atoms): 961 s on 16 vCPUs (AMD EPYC).", "single points on a molecule, up to PBE0, in VASP (47 atoms): 358 s on 16 vCPUs (AMD EPYC)."]}